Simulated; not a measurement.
{"material": "amorphous Ba₀.₉Hf₀.₁O₁.₁ on InAlAs₂", "family": "amorphous insulators on silicon, germanium and other cubic channels", "design": {"channel": "InAlAs2", "host": "Ba", "guest": "Hf", "share": 0.1, "nitrogen": 0}, "what": "one periodic stack of amorphous Ba₀.₉Hf₀.₁O₁.₁ and InAlAs₂(001), with two interfaces", "formula": "Al24Ba53Hf6In24As40O77", "method": "A stack is periodic, with two abrupt interfaces on InAlAs₂(001), and has no native oxide, interlayer, hydrogen or fixed charge. Both of the channel's faces end in Al and In. The insulator has just enough extra anions to take the electrons of the faces' cut bonds. The channel is an unstrained, ordered cell of eight atoms, and not a random alloy. The insulator was melted and quenched between the faces by the learned potential PET-MAD, with every mass set to 25 u, under restraints that keep the channel whole, its back bonds free of anions, the anions apart and the film unpolarised. Then r²SCAN relaxed it for up to about eight steps at one k-point, with the channel's inner planes held, and lined up the two sides by the potentials at their atoms. The insulator's edges are medians over 6 cells of the glass alone, which PET-MAD quenched and r²SCAN relaxed. They are from PBE0 with 1/ε∞ of exact exchange, in one snapshot of PET-MAD's zero-point and 300 K vibrations. The channel's edges are HSE06's at r²SCAN's lattice, with the valence edge raised as spin–orbit coupling raises r²SCAN's. The code is our DFT code, but for the channel's lattice and spin–orbit shift and the glass's ε∞, which are VASP's.", "check_against_measurements": {"summary": "This method failed its check, against internal photoemission from one group on 12 channels and photoemission from seven groups on silicon. Between channels, a change in the insulator's conduction edge over the channel's valence edge was 0.68 eV off (root mean square), where 0.5 was allowed and predicting no change gives 0.70. A change of insulator was 0.69 eV off for electrons, against 0.64, and 0.87 for holes, against 0.92. Without silica, both were about twice as far off as predicting no change. Against internal photoemission, the conduction edges of insulators other than silica lay 0.5 eV too low on silicon, on average, and 0.5 eV too high on germanium. Barriers for holes were 0.7 eV too high on average, and Al₂O₃'s and HfO₂'s on silicon 0.9 to 2.3 eV too high. Nine of the alloy channels weren't compared, SiGe among them. The channel's gap, which the barrier for electrons subtracts, is unchecked, as are the density, the permittivity and the bonds.", "properties": {}}, "caveats": ["The potential feels no long-range field, and it sets where the ions near the interface end up, and so the interface's dipole. Melting eight pairs again in r²SCAN moved their mean barriers by up to 0.7 eV, and the standard errors leave that out.", "A stack has a gap if r²SCAN gives it over 0.3 eV at its one k-point. The others are averaged in, and the mean is unsound if they are the majority.", "By our own rule, a cell is partly crystallised if its cations' strongest Bragg peak is over half a perfect crystal's. Glassy ones have 0.15 to 0.4 of it, and some lie between.", "The hybrid's gaps of these glasses can miss those of real films by about 2 eV either way. Silica's is 9.9 eV against a measured 8.9 (Afanas'ev and Stesmans, 2000)."], "this_stack": {"electron_barrier_ev": 0.929, "hole_barrier_ev": 1.811, "r2scan_gap_at_one_k_point_ev": 1.863}, "mean_of_all_stacks": {"electron_barrier_ev": 1.014, "hole_barrier_ev": 1.727, "percent_with_a_gap": 100.0}, "partly_crystallised": false, "strongest_bragg_peak_of_the_cations": 0.21, "mean_atom_of_the_channel_faces": {"bonds_to_insulator_anions": 2.0, "bonds_to_insulator_cations": 0.0, "bonds_along_the_face": 0.0, "share_with_under_four_bonds": 0.0}, "largest_force_left_ev_angstrom": 0.444, "quench_ps": 13.8, "structure_from_learned_potential": {"lattice_angstrom": [[11.771, 0.0, 0.0], [0.0, 11.771, 0.0], [0.0, 0.0, 39.174]], "sites_fractional": [["Al", 0.9804, 0.9848, 0.3739], ["In", 0.274, 0.2707, 0.3781], ["Al", 0.9871, 0.4825, 0.3774], ["In", 0.2703, 0.7595, 0.3766], ["Al", 0.492, 0.9753, 0.3766], ["In", 0.7643, 0.2618, 0.375], ["Al", 0.4832, 0.4833, 0.3804], ["In", 0.7696, 0.7636, 0.3734], ["As", 0.1176, 0.3706, 0.3403], ["As", 0.3935, 0.1264, 0.3414], ["As", 0.1189, 0.8721, 0.34], ["As", 0.3903, 0.6211, 0.3396], ["As", 0.6108, 0.3739, 0.3405], ["As", 0.8871, 0.1277, 0.337], ["As", 0.6136, 0.8661, 0.3372], ["As", 0.8921, 0.6216, 0.3385], ["Al", 0.0029, 0.2519, 0.3003], ["In", 0.2526, 0.0034, 0.3022], ["Al", 0.0029, 0.7506, 0.3009], ["In", 0.249, 0.5006, 0.3016], ["Al", 0.5012, 0.2498, 0.3011], ["In", 0.7479, 0.9998, 0.3008], ["Al", 0.4983, 0.746, 0.3], ["In", 0.7485, 0.4998, 0.3016], ["As", 0.1142, 0.125, 0.2629], ["As", 0.3858, 0.375, 0.2629], ["As", 0.1142, 0.625, 0.2629], ["As", 0.3858, 0.875, 0.2629], ["As", 0.6142, 0.125, 0.2629], ["As", 0.8858, 0.375, 0.2629], ["As", 0.6142, 0.625, 0.2629], ["As", 0.8858, 0.875, 0.2629], ["Al", 0.0, 0.0, 0.2254], ["In", 0.25, 0.25, 0.2254], ["Al", 0.0, 0.5, 0.2254], ["In", 0.25, 0.75, 0.2254], ["Al", 0.5, 0.0, 0.2254], ["In", 0.75, 0.25, 0.2254], ["Al", 0.5, 0.5, 0.2254], ["In", 0.75, 0.75, 0.2254], ["As", 0.1142, 0.375, 0.1878], ["As", 0.3858, 0.125, 0.1878], ["As", 0.1142, 0.875, 0.1878], ["As", 0.3858, 0.625, 0.1878], ["As", 0.6142, 0.375, 0.1878], ["As", 0.8858, 0.125, 0.1878], ["As", 0.6142, 0.875, 0.1878], ["As", 0.8858, 0.625, 0.1878], ["Al", 0.0, 0.25, 0.1502], ["In", 0.25, 0.0, 0.1502], ["Al", 0.0, 0.75, 0.1502], ["In", 0.25, 0.5, 0.1502], ["Al", 0.5, 0.25, 0.1502], ["In", 0.75, 0.0, 0.1502], ["Al", 0.5, 0.75, 0.1502], ["In", 0.75, 0.5, 0.1502], ["As", 0.1142, 0.125, 0.1127], ["As", 0.3858, 0.375, 0.1127], ["As", 0.1142, 0.625, 0.1127], ["As", 0.3858, 0.875, 0.1127], ["As", 0.6142, 0.125, 0.1127], ["As", 0.8858, 0.375, 0.1127], ["As", 0.6142, 0.625, 0.1127], ["As", 0.8858, 0.875, 0.1127], ["Al", 0.999, 0.0028, 0.0741], ["In", 0.2526, 0.2481, 0.0744], ["Al", 0.9999, 0.5006, 0.0752], ["In", 0.2454, 0.7555, 0.0738], ["Al", 0.4996, 0.0011, 0.0754], ["In", 0.7475, 0.2532, 0.0738], ["Al", 0.4975, 0.5033, 0.0749], ["In", 0.7553, 0.7469, 0.0748], ["As", 0.1158, 0.379, 0.0388], ["As", 0.3936, 0.1256, 0.0348], ["As", 0.1113, 0.8813, 0.0342], ["As", 0.3873, 0.6352, 0.036], ["As", 0.6092, 0.38, 0.0361], ["As", 0.8884, 0.133, 0.0346], ["As", 0.6156, 0.8761, 0.0395], ["As", 0.8961, 0.6263, 0.0343], ["Al", 0.0255, 0.2485, 0.9976], ["In", 0.239, 0.0249, 0.9984], ["Al", 0.9801, 0.7731, 0.9943], ["In", 0.2582, 0.4968, 0.0023], ["Al", 0.4746, 0.276, 0.9964], ["In", 0.7603, 0.9865, 0.0027], ["Al", 0.5219, 0.7456, 0.999], ["In", 0.7312, 0.5276, 0.0018], ["Ba", 0.6992, 0.8023, 0.9358], ["Ba", 0.0148, 0.7893, 0.6895], ["O", 0.5765, 0.4921, 0.8775], ["Hf", 0.0052, 0.987, 0.5066], ["O", 0.6743, 0.9087, 0.5893], ["Ba", 0.2144, 0.3106, 0.9372], ["Ba", 0.4002, 0.1507, 0.7819], ["Ba", 0.8655, 0.019, 0.6078], ["O", 0.0605, 0.1009, 0.6413], ["Ba", 0.9749, 0.5274, 0.9407], ["Ba", 0.8903, 0.0719, 0.7027], ["O", 0.6063, 0.9124, 0.8854], ["Ba", 0.0394, 0.5212, 0.5525], ["Ba", 0.751, 0.5204, 0.4288], ["O", 0.4264, 0.4485, 0.7254], ["O", 0.8882, 0.2556, 0.7411], ["O", 0.8858, 0.8846, 0.4909], ["O", 0.8752, 0.8943, 0.3862], ["O", 0.8518, 0.7249, 0.798], ["Ba", 0.7344, 0.5863, 0.846], ["O", 0.8466, 0.8401, 0.6489], ["O", 0.5704, 0.0108, 0.4123], ["Ba", 0.3912, 0.5802, 0.854], ["Ba", 0.7864, 0.9937, 0.4378], ["Ba", 0.413, 0.7647, 0.6725], ["O", 0.2166, 0.2269, 0.4264], ["O", 0.781, 0.4066, 0.6484], ["O", 0.7189, 0.0169, 0.9517], ["Ba", 0.9918, 0.5624, 0.8052], ["O", 0.511, 0.7764, 0.4969], ["Ba", 0.4734, 0.8553, 0.8379], ["Ba", 0.5072, 0.6894, 0.5856], ["O", 0.3563, 0.171, 0.846], ["Ba", 0.031, 0.7296, 0.4516], ["Ba", 0.2549, 0.0539, 0.6648], ["O", 0.2462, 0.7223, 0.4277], ["O", 0.985, 0.9387, 0.8842], ["O", 0.9776, 0.3143, 0.961], ["O", 0.9069, 0.2415, 0.5945], ["Ba", 0.4923, 0.0225, 0.9373], ["O", 0.2393, 0.3337, 0.6675], ["Ba", 0.7864, 0.0291, 0.8708], ["O", 0.1969, 0.5304, 0.9545], ["O", 0.1441, 0.9267, 0.4849], ["O", 0.6865, 0.5554, 0.7315], ["O", 0.5552, 0.5491, 0.4129], ["Ba", 0.1225, 0.1768, 0.5806], ["Ba", 0.8626, 0.4607, 0.719], ["Hf", 0.787, 0.2145, 0.7818], ["O", 0.3987, 0.5911, 0.6293], ["Ba", 0.5452, 0.1828, 0.4455], ["O", 0.7537, 0.2276, 0.8875], ["Ba", 0.7609, 0.2487, 0.951], ["O", 0.6537, 0.2541, 0.5845], ["Ba", 0.9388, 0.3148, 0.859], ["O", 0.4806, 0.8228, 0.9637], ["Ba", 0.4604, 0.9931, 0.5789], ["O", 0.8222, 0.4761, 0.5719], ["O", 0.1409, 0.6071, 0.4943], ["Ba", 0.0331, 0.3206, 0.6514], ["O", 0.6389, 0.7007, 0.6349], ["O", 0.9522, 0.5586, 0.8716], ["O", 0.6155, 0.6473, 0.9817], ["Hf", 0.3639, 0.3108, 0.7012], ["O", 0.1359, 0.3612, 0.8144], ["Ba", 0.2303, 0.8575, 0.7686], ["Hf", 0.2618, 0.3127, 0.8485], ["O", 0.4782, 0.3399, 0.6615], ["O", 0.6147, 0.223, 0.7875], ["O", 0.6175, 0.8311, 0.6972], ["Ba", 0.9339, 0.9299, 0.7916], ["O", 0.2574, 0.2735, 0.7425], ["O", 0.3792, 0.3969, 0.3971], ["O", 0.3785, 0.8948, 0.3912], ["Ba", 0.2332, 0.5063, 0.4423], ["O", 0.4467, 0.9362, 0.7756], ["Ba", 0.8534, 0.6313, 0.6257], ["O", 0.3818, 0.3973, 0.8148], ["Ba", 0.6803, 0.8762, 0.521], ["O", 0.0444, 0.7482, 0.9551], ["Ba", 0.0129, 0.9872, 0.9452], ["O", 0.8655, 0.8576, 0.983], ["Ba", 0.5747, 0.4455, 0.7758], ["Ba", 0.5338, 0.4739, 0.939], ["Ba", 0.2595, 0.4787, 0.7692], ["Ba", 0.5842, 0.0166, 0.7291], ["O", 0.3392, 0.8237, 0.5681], ["Ba", 0.6715, 0.7426, 0.7601], ["Ba", 0.2942, 0.7706, 0.5071], ["O", 0.7549, 0.4733, 0.9523], ["Hf", 0.7816, 0.3481, 0.6009], ["Ba", 0.5832, 0.5173, 0.674], ["O", 0.0552, 0.6668, 0.5965], ["O", 0.3238, 0.4021, 0.8863], ["Hf", 0.6697, 0.8672, 0.6489], ["O", 0.0198, 0.9903, 0.5564], ["O", 0.286, 0.7805, 0.8791], ["O", 0.5385, 0.2354, 0.9586], ["O", 0.1422, 0.396, 0.5971], ["Ba", 0.1508, 0.8514, 0.5971], ["O", 0.9542, 0.14, 0.4921], ["O", 0.4961, 0.9254, 0.6398], ["Ba", 0.3578, 0.361, 0.6103], ["O", 0.5568, 0.6644, 0.8127], ["Ba", 0.0737, 0.7464, 0.8701], ["O", 0.7188, 0.0359, 0.6629], ["O", 0.3717, 0.3721, 0.984], ["O", 0.0247, 0.0483, 0.4113], ["O", 0.1406, 0.2356, 0.8784], ["Ba", 0.7665, 0.2097, 0.525], ["Ba", 0.2722, 0.7558, 0.9445], ["O", 0.1238, 0.1503, 0.9836], ["O", 0.2083, 0.8213, 0.6617], ["Ba", 0.0881, 0.1885, 0.7736], ["Ba", 0.1809, 0.5743, 0.6424], ["O", 0.2522, 0.9781, 0.9473], ["O", 0.3244, 0.1332, 0.6062], ["O", 0.9966, 0.566, 0.6794], ["O", 0.6484, 0.0805, 0.4953], ["O", 0.8856, 0.1469, 0.8171], ["O", 0.7416, 0.2267, 0.4269], ["O", 0.0393, 0.5353, 0.4154], ["O", 0.169, 0.6731, 0.7972], ["O", 0.428, 0.151, 0.7035], ["Ba", 0.2255, 0.0085, 0.429], ["Ba", 0.5616, 0.1574, 0.6434], ["Ba", 0.1947, 0.0264, 0.8673], ["Ba", 0.0011, 0.2459, 0.4339], ["O", 0.7404, 0.7306, 0.4249], ["Ba", 0.5665, 0.2872, 0.8578], ["O", 0.159, 0.0088, 0.8048], ["O", 0.0327, 0.941, 0.7345], ["Ba", 0.5194, 0.7595, 0.4337], ["O", 0.799, 0.3835, 0.8025], ["O", 0.777, 0.0506, 0.7584], ["O", 0.8778, 0.3918, 0.3899]]}, "structure_after_r2scan": {"lattice_angstrom": [[11.771, 0.0, 0.0], [0.0, 11.771, 0.0], [0.0, 0.0, 39.174]], "sites_fractional": [["Al", 0.9809, 0.9807, 0.3747], ["In", 0.2692, 0.2687, 0.3786], ["Al", 0.9829, 0.4832, 0.3761], ["In", 0.2667, 0.7626, 0.3756], ["Al", 0.4884, 0.9779, 0.3749], ["In", 0.7633, 0.2615, 0.3738], ["Al", 0.4819, 0.4777, 0.3798], ["In", 0.7721, 0.7613, 0.3746], ["As", 0.1155, 0.3698, 0.34], ["As", 0.3892, 0.1276, 0.3403], ["As", 0.1162, 0.8719, 0.3388], ["As", 0.3895, 0.6208, 0.3401], ["As", 0.6094, 0.3716, 0.3394], ["As", 0.8856, 0.1227, 0.3374], ["As", 0.6149, 0.8639, 0.338], ["As", 0.8901, 0.6222, 0.3374], ["Al", 0.001, 0.2494, 0.3007], ["In", 0.2514, 0.0026, 0.3018], ["Al", 0.0016, 0.7499, 0.3003], ["In", 0.2488, 0.4996, 0.3019], ["Al", 0.4995, 0.2486, 0.3006], ["In", 0.7463, 0.9973, 0.3009], ["Al", 0.4985, 0.7454, 0.3005], ["In", 0.7473, 0.4988, 0.3014], ["As", 0.1142, 0.125, 0.2629], ["As", 0.3858, 0.375, 0.2629], ["As", 0.1142, 0.625, 0.2629], ["As", 0.3858, 0.875, 0.2629], ["As", 0.6142, 0.125, 0.2629], ["As", 0.8858, 0.375, 0.2629], ["As", 0.6142, 0.625, 0.2629], ["As", 0.8858, 0.875, 0.2629], ["Al", 0.0, 0.0, 0.2254], ["In", 0.25, 0.25, 0.2254], ["Al", 0.0, 0.5, 0.2254], ["In", 0.25, 0.75, 0.2254], ["Al", 0.5, 0.0, 0.2254], ["In", 0.75, 0.25, 0.2254], ["Al", 0.5, 0.5, 0.2254], ["In", 0.75, 0.75, 0.2254], ["As", 0.1142, 0.375, 0.1878], ["As", 0.3858, 0.125, 0.1878], ["As", 0.1142, 0.875, 0.1878], ["As", 0.3858, 0.625, 0.1878], ["As", 0.6142, 0.375, 0.1878], ["As", 0.8858, 0.125, 0.1878], ["As", 0.6142, 0.875, 0.1878], ["As", 0.8858, 0.625, 0.1878], ["Al", 0.0, 0.25, 0.1502], ["In", 0.25, 0.0, 0.1502], ["Al", 0.0, 0.75, 0.1502], ["In", 0.25, 0.5, 0.1502], ["Al", 0.5, 0.25, 0.1502], ["In", 0.75, 0.0, 0.1502], ["Al", 0.5, 0.75, 0.1502], ["In", 0.75, 0.5, 0.1502], ["As", 0.1142, 0.125, 0.1127], ["As", 0.3858, 0.375, 0.1127], ["As", 0.1142, 0.625, 0.1127], ["As", 0.3858, 0.875, 0.1127], ["As", 0.6142, 0.125, 0.1127], ["As", 0.8858, 0.375, 0.1127], ["As", 0.6142, 0.625, 0.1127], ["As", 0.8858, 0.875, 0.1127], ["Al", 0.9974, 0.0037, 0.0743], ["In", 0.2513, 0.2489, 0.0746], ["Al", 0.0002, 0.4991, 0.0753], ["In", 0.2444, 0.7558, 0.0747], ["Al", 0.4994, 0.0003, 0.0754], ["In", 0.7469, 0.2533, 0.0744], ["Al", 0.4967, 0.5032, 0.0749], ["In", 0.7526, 0.7485, 0.075], ["As", 0.113, 0.376, 0.0387], ["As", 0.3892, 0.1227, 0.0358], ["As", 0.1088, 0.879, 0.0362], ["As", 0.3817, 0.6322, 0.0375], ["As", 0.6082, 0.3777, 0.0373], ["As", 0.8851, 0.133, 0.0353], ["As", 0.6113, 0.8741, 0.0392], ["As", 0.8908, 0.623, 0.0363], ["Al", 0.0217, 0.2444, 0.9978], ["In", 0.2327, 0.0209, 0.9995], ["Al", 0.9769, 0.7682, 0.9981], ["In", 0.2551, 0.4947, 0.0022], ["Al", 0.4721, 0.2742, 0.9989], ["In", 0.7589, 0.9851, 0.0029], ["Al", 0.5136, 0.7389, 0.0002], ["In", 0.7298, 0.5233, 0.002], ["Ba", 0.6981, 0.7903, 0.9399], ["Ba", 0.0087, 0.781, 0.6907], ["O", 0.5764, 0.4966, 0.8789], ["Hf", 0.9946, 0.9829, 0.5054], ["O", 0.6697, 0.9366, 0.5737], ["Ba", 0.2124, 0.3028, 0.9383], ["Ba", 0.3906, 0.1513, 0.7823], ["Ba", 0.8467, 0.0055, 0.6062], ["O", 0.0382, 0.1071, 0.6397], ["Ba", 0.9756, 0.5278, 0.9385], ["Ba", 0.8857, 0.0644, 0.7011], ["O", 0.6364, 0.8528, 0.8802], ["Ba", 0.0333, 0.5173, 0.5491], ["Ba", 0.7513, 0.5083, 0.4296], ["O", 0.4126, 0.4403, 0.7262], ["O", 0.8837, 0.2487, 0.7424], ["O", 0.8782, 0.8839, 0.4868], ["O", 0.8853, 0.8832, 0.3902], ["O", 0.8332, 0.7204, 0.8027], ["Ba", 0.7167, 0.6459, 0.8557], ["O", 0.8401, 0.8395, 0.6526], ["O", 0.5662, 0.0209, 0.4098], ["Ba", 0.391, 0.5669, 0.8544], ["Ba", 0.7752, 0.0065, 0.4363], ["Ba", 0.3889, 0.7801, 0.676], ["O", 0.2173, 0.2243, 0.4272], ["O", 0.7777, 0.4001, 0.6462], ["O", 0.7125, 0.0099, 0.9519], ["Ba", 0.9437, 0.5408, 0.8011], ["O", 0.4922, 0.7655, 0.4912], ["Ba", 0.4647, 0.8535, 0.8373], ["Ba", 0.4996, 0.7031, 0.5905], ["O", 0.3531, 0.1535, 0.8464], ["Ba", 0.0123, 0.7391, 0.4464], ["Ba", 0.2268, 0.0601, 0.6646], ["O", 0.2341, 0.7307, 0.4266], ["O", 0.9836, 0.9209, 0.8839], ["O", 0.9755, 0.3152, 0.9618], ["O", 0.8781, 0.2335, 0.5892], ["Ba", 0.4854, 0.0215, 0.9433], ["O", 0.2298, 0.3274, 0.6656], ["Ba", 0.7891, 0.0126, 0.8725], ["O", 0.2008, 0.5267, 0.9535], ["O", 0.1367, 0.9283, 0.4851], ["O", 0.6872, 0.5454, 0.7326], ["O", 0.5555, 0.538, 0.413], ["Ba", 0.1033, 0.1685, 0.5772], ["Ba", 0.8471, 0.4414, 0.7098], ["Hf", 0.78, 0.2006, 0.7811], ["O", 0.3902, 0.6117, 0.6369], ["Ba", 0.5357, 0.1952, 0.4416], ["O", 0.7539, 0.2171, 0.8887], ["Ba", 0.7604, 0.2468, 0.9513], ["O", 0.6218, 0.2719, 0.5841], ["Ba", 0.9389, 0.3043, 0.8586], ["O", 0.4722, 0.8137, 0.9643], ["Ba", 0.4533, 0.9941, 0.5753], ["O", 0.813, 0.4804, 0.5715], ["O", 0.1311, 0.6009, 0.4928], ["Ba", 0.0206, 0.3208, 0.6457], ["O", 0.6483, 0.6958, 0.6363], ["O", 0.9471, 0.5493, 0.867], ["O", 0.6081, 0.6393, 0.9841], ["Hf", 0.3529, 0.3051, 0.7], ["O", 0.1347, 0.3348, 0.8154], ["Ba", 0.2196, 0.8475, 0.7677], ["Hf", 0.2636, 0.2967, 0.8501], ["O", 0.4703, 0.3376, 0.6611], ["O", 0.6061, 0.2071, 0.7805], ["O", 0.6012, 0.8189, 0.7021], ["Ba", 0.9246, 0.9201, 0.7913], ["O", 0.2454, 0.2617, 0.7406], ["O", 0.3776, 0.3922, 0.397], ["O", 0.3778, 0.8942, 0.3901], ["Ba", 0.2242, 0.5148, 0.4401], ["O", 0.4305, 0.9316, 0.7758], ["Ba", 0.8527, 0.6271, 0.6244], ["O", 0.3772, 0.3838, 0.8152], ["Ba", 0.6671, 0.8652, 0.5134], ["O", 0.0438, 0.7389, 0.9598], ["Ba", 0.0139, 0.9691, 0.9446], ["O", 0.8656, 0.8557, 0.9855], ["Ba", 0.5697, 0.4369, 0.7758], ["Ba", 0.527, 0.467, 0.9395], ["Ba", 0.2409, 0.463, 0.7709], ["Ba", 0.5749, 0.0196, 0.7319], ["O", 0.3322, 0.825, 0.5661], ["Ba", 0.6602, 0.7335, 0.762], ["Ba", 0.2826, 0.764, 0.5047], ["O", 0.7551, 0.4753, 0.9523], ["Hf", 0.7628, 0.3499, 0.5982], ["Ba", 0.5616, 0.5224, 0.6753], ["O", 0.0535, 0.6581, 0.595], ["O", 0.3267, 0.3879, 0.8878], ["Hf", 0.6628, 0.8539, 0.6572], ["O", 0.0023, 0.9799, 0.5555], ["O", 0.2848, 0.7748, 0.875], ["O", 0.537, 0.2294, 0.9617], ["O", 0.137, 0.3848, 0.5928], ["Ba", 0.1434, 0.8461, 0.5949], ["O", 0.9451, 0.1373, 0.4926], ["O", 0.5067, 0.9001, 0.6356], ["Ba", 0.3515, 0.3414, 0.6079], ["O", 0.5442, 0.6608, 0.8129], ["Ba", 0.0768, 0.7304, 0.8561], ["O", 0.6998, 0.026, 0.6674], ["O", 0.3701, 0.3695, 0.9857], ["O", 0.0288, 0.0482, 0.411], ["O", 0.1415, 0.2237, 0.8807], ["Ba", 0.7482, 0.1804, 0.5281], ["Ba", 0.265, 0.7478, 0.9415], ["O", 0.1163, 0.1426, 0.9837], ["O", 0.1912, 0.8311, 0.6605], ["Ba", 0.0807, 0.1687, 0.7733], ["Ba", 0.1786, 0.5626, 0.6406], ["O", 0.2537, 0.9736, 0.9487], ["O", 0.3084, 0.1283, 0.6049], ["O", 0.9922, 0.5601, 0.6774], ["O", 0.6332, 0.076, 0.4893], ["O", 0.8763, 0.1302, 0.8171], ["O", 0.7387, 0.2324, 0.4257], ["O", 0.0298, 0.539, 0.4144], ["O", 0.1336, 0.6599, 0.7941], ["O", 0.4162, 0.144, 0.7001], ["Ba", 0.228, 0.0053, 0.43], ["Ba", 0.5502, 0.1498, 0.6435], ["Ba", 0.1896, 0.0118, 0.8682], ["Ba", 0.9996, 0.2432, 0.434], ["O", 0.7413, 0.719, 0.4251], ["Ba", 0.5931, 0.2981, 0.8544], ["O", 0.1421, 0.9819, 0.8069], ["O", 0.0333, 0.9429, 0.7339], ["Ba", 0.5173, 0.7502, 0.4297], ["O", 0.7772, 0.3572, 0.8065], ["O", 0.7739, 0.0371, 0.7573], ["O", 0.8776, 0.3885, 0.3888]]}, "definitions": "The barrier for holes is the channel's valence edge less the insulator's, and that for electrons is the insulator's conduction edge less the channel's. By our own rule, the glass's valence edge passes over one filled level for every 20 anions, which in oxides usually puts it 0.2 to 0.7 eV under the highest, and with nitrogen can put it further. Its conduction edge passes over up to as many empty levels that are spread over fewer than ten atoms.", "run_times": ["r²SCAN and HSE06 on the channel's crystal in our DFT code (8 atoms): 322 s on 16 vCPUs (Intel Xeon).", "melt, quench and vibrations of the glass with PET-MAD, 6 runs (90 atoms): 1,474 to 1,768 s each on 4 vCPUs (AMD EPYC).", "r²SCAN relaxation of the glass in our DFT code, 6 runs (90 atoms): 145 to 684 s each on 16 vCPUs (AMD EPYC).", "levels of the glass in our DFT code, once with HSE06 and twice with dielectric-dependent PBE0, 6 runs (90 atoms): 370 to 619 s each on 16 vCPUs (AMD EPYC, Intel Xeon).", "melt and quench of the insulator on the channel with PET-MAD, 10 runs (224 atoms): 438 to 1,034 s each on 16 vCPUs (AMD EPYC, Intel Xeon).", "r²SCAN relaxation of the stack in our DFT code, 10 runs (224 atoms): 404 to 676 s each on 16 vCPUs (AMD EPYC, Intel Xeon)."]}